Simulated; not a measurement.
{"formula": "LiCoPaO4", "space_group": "Imma", "property": "refractive index and optical absorption", "method": {"name": "r²SCAN+U by independent particles, moved to HSE06's gap, without excitons, local fields, phonons or spin–orbit coupling", "program": "dft", "known_error": "We have no test on magnets, and in our tests on 54 other crystals with direct gaps over 1.2 eV, it missed the refractive index measured below the gap by 3% on average."}, "notes": ["In a magnet one shift for all transitions is crude, and those within an ion's own shell, which colour many such crystals, are missing. If p, d or f levels of Pa form a band edge, spin–orbit coupling mixes them, which can brighten a weak or forbidden transition, though not one that parity forbids, and can shrink the spread between polarisations. r²SCAN+U misplaces the f levels of Pa, so the transitions from or to them are unreliable.", "Spin–orbit coupling, which is left out, narrows the band gap by an estimated 0.16 eV, and may move the onsets by as much.", "The onsets share the error of HSE06's gap. In our tests on 44 magnetic insulators of 3d metals, HSE06 missed the measured gap, mostly an edge of absorption, by 0.7 eV on average, and was usually too wide.", "The remaining notes are on the crystal's structure and ground state.", "Few compounds of Pa have been made, so a missing competing phase is likelier than usual.", "In our tests on oxides, the gap in r²SCAN with a U missed measured ones by 0.5 eV on average, and was about as often too wide as too narrow.", "With spin–orbit coupling a gap in r²SCAN+U is usually too narrow, so it needn't be nearer the real one than the gap without.", "r²SCAN+U can choose the wrong magnetic order, or give one to a crystal that really has none."], "structure": {"cell": {"a": 6.016, "b": 7.115, "c": 8.508}, "sites": [["Li", "4e", 0, 0.25, 0.6228], ["Co", "4c", 0.25, 0.25, 0.25], ["Pa", "4a", 0, 0, 0], ["O", "8h", 0, 0.0398, 0.2445], ["O", "8i", 0.2246, 0.25, 0.9945]], "relaxed_in": "r²SCAN+U (U = 2.3 eV on Co)", "starting_structure": "a calculated one from the Alexandria database"}, "values": {"refractive_index_at_long_wavelengths": 1.95, "electronic_permittivity": 3.81, "refractive_index_at_589_nm": 1.99, "refractive_index_at_589_nm_by_polarisation": {"along a": 1.88, "along b": 2.04, "along c": 2.04}, "birefringence_at_long_wavelengths": 0.151, "birefringence_at_589_nm": 0.162, "abbe_number": 34, "onset_of_direct_absorption_at_1_per_μm_eV": 4.52, "onset_above_band_gap_eV": 0.14, "onset_of_direct_absorption_at_10_per_μm_eV": 4.81, "direct_absorption_at_589_nm_per_μm": 0, "efficiency_of_an_ideal_solar_cell_0.5_μm_thick_by_direct_absorption_percent": 0.0}, "ground_state": {"method": "r²SCAN+U", "program": "dft", "energy_above_hull_meV_per_atom": 115, "magnetic_order": "antiferromagnetic"}, "notes_on_the_results": {"notes": ["Every transition is moved up by 1.32 eV, which makes the least direct gap 4.38 eV, as in HSE06. That is also its band gap.", "The transition across r²SCAN+U's least direct gap is weak: its Kane energy 2|p|²/m is 0.02 eV, as a mean over polarisations (0.02 along a, 0.04 along b and 0.00 along c). Several states lie at each end, and the Kane energy is summed over those at one end. The first transition at that point whose mean Kane energy is 1 eV or more lies 2.47 eV higher.", "Some polarisation reaches 1 per μm at 4.43 eV, and at 4.53 eV all of them do, a spread of 0.10 eV. By axis, it is first reached at 4.46 eV along a, 4.43 eV along b and 4.53 eV along c.", "Up to 11 eV, the mean ε₂, smoothed by 0.1 eV, has a peak of 4.6 at 8.7 eV."]}, "run_times": {"this_property": ["HSE06 single point with band energies (28 atoms, 3×3×3 k-mesh, bands at 7 k-points, spin-polarised): 8.3 min on 16 vCPUs (Intel Xeon).", "r²SCAN+U single point with independent-particle optics, 2 runs (28 atoms, 108 k-points, spin-polarised): 2.4 min (1 k-point for the optics, 111 empty bands) and 27 min (148 empty bands, k·p interpolation between the k-points) on 16 vCPUs (Intel Xeon).", "Together these used 10 vCPU-hours."]}}